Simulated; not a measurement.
{"formula": "Ca2CdBiP", "space_group": "Cmc2_1", "property": "refractive index and optical absorption", "method": {"name": "r²SCAN with spin–orbit coupling, by independent particles, with the shift that would give HSE06's gap without the coupling, and without excitons, local fields or phonons", "program": "dft", "known_error": "In our tests it missed 15 measured gaps of compounds of Tl, Pb or Bi by 0.4 eV on average, mostly too low, and eight refractive indices were 4% too high."}, "notes": ["Each transition is smeared by 0.1 eV, which limits how well an onset is placed.", "The remaining notes are on the crystal's structure and ground state.", "Without spin–orbit coupling, the gap in r²SCAN+rVV10 of a compound of Pb, Bi or Po can be far wider than the real one, as it is in PbTe and Bi₂Te₃.", "With spin–orbit coupling a gap in r²SCAN+rVV10 is usually too narrow, so it needn't be nearer the real one than the gap without."], "caution": "Some of these results are doubtful; see the notes after them.", "values": {"refractive_index_at_long_wavelengths": 3.38, "electronic_permittivity": 11.4, "refractive_index_at_589_nm": 4.08, "refractive_index_at_589_nm_by_polarisation": {"along a": 3.8, "along b": 4.21, "along c": 4.23}, "birefringence_at_long_wavelengths": 0.295, "birefringence_at_589_nm": 0.429, "abbe_number": null, "onset_of_direct_absorption_at_1_per_μm_eV": 0.94, "onset_above_band_gap_eV": 0.22, "onset_of_direct_absorption_at_10_per_μm_eV": 1.9, "direct_absorption_at_589_nm_per_μm": 14, "efficiency_of_an_ideal_solar_cell_0.5_μm_thick_by_direct_absorption_percent": 20.4}, "structure": {"cell": {"a": 4.403, "b": 16.171, "c": 7.617}, "sites": [["Ca", "4a", 0, 0.0356, 0], ["Ca", "4a", 0, 0.2247, 0.4114], ["Cd", "4a", 0, 0.4029, 0.1777], ["Bi", "4a", 0, 0.4181, 0.7874], ["P", "4a", 0, 0.1746, 0.7747]], "relaxed_in": "r²SCAN+rVV10", "starting_structure": "a calculated one from the Open Quantum Materials Database"}, "ground_state": {"method": "r²SCAN+rVV10", "program": "dft", "energy_above_hull_meV_per_atom": 12, "magnetic_order": "none"}, "notes_on_the_results": {"notes": ["Every transition is moved up by 0.18 eV, which without the coupling would make the least direct gap 0.95 eV, as in HSE06. The coupling narrows r²SCAN's least direct gap by 0.18 eV, to 0.59 eV, which the shift makes 0.76 eV. It narrows r²SCAN's band gap by 0.20 eV, and the same change turns the 0.92 eV in HSE06 into 0.72 eV.", "The polarisations' onsets lie close together: their spread, from where one reaches 1 per μm to where all do, is 0.07 eV.", "Up to 8 eV, the mean ε₂, smoothed by 0.1 eV, has a peak of 17 at 3.2 eV.", "Light of 589 nm lies above the direct gap, so the index there is the real part of a complex one, which we haven't tested and which can change fast with the wavelength. The mean index rises by 0.4023 from 656 to 486 nm, for an Abbe number of 7.7, which doesn't count, since the crystal absorbs at or near those wavelengths.", "Sunlight (AM1.5G) offers 59.6 mA/cm² above the band gap of 0.72 eV, of which a film 500 nm thick on a mirror, with no reflection at its front, absorbs 50.5. With only the radiative loss of a perfect absorber with that gap, a film's efficiency would be 20.4%.", "Without the coupling, by the same functional and shift, absorption would reach 1 per μm at 1.19 eV, which is 0.27 eV above its band gap of 0.92 eV; the spread between polarisations would be 0.21 eV; at 589 nm the absorption would be 10 per μm and the index 4.05; a film's efficiency would be 23.9%.", "The coupling could be strong enough here to have inverted the bands, which this crystal's symmetry wouldn't show. If it has, this isn't an ordinary insulator's spectrum."]}, "run_times": {"this_property": ["r²SCAN single point, 2 runs (10 atoms): 10 s (45 k-points) and 55 s (160 k-points) on 4 vCPUs (Intel Xeon).", "r²SCAN single point with band energies (10 atoms, 80 k-points, bands at 130 k-points): 27 s on 16 vCPUs (Intel Xeon).", "r²SCAN single point with band energies (10 atoms, 80 k-points, bands at 20 k-points): 15 s on 4 vCPUs (Intel Xeon).", "HSE06 single point with band energies (10 atoms, 72 k-points, bands at 4 k-points): 48 s on 16 vCPUs (Intel Xeon).", "r²SCAN+SOC single point with band energies (10 atoms, 72 k-points, with a search for the band edges over many further k-points): 35 s on 16 vCPUs (Intel Xeon).", "r²SCAN+SOC ground state and band symmetries (10 atoms, 144 k-points): 1.9 min on 16 vCPUs (Intel Xeon).", "r²SCAN+SOC single point with independent-particle optics (10 atoms, 80 k-points, 2,160-point k-mesh for the optics, 258 bands): 15 min on 16 vCPUs (Intel Xeon).", "r²SCAN single point with independent-particle optics (10 atoms, 80 k-points, 2,160-point k-mesh for the optics, 129 bands): 1.9 min on 16 vCPUs (Intel Xeon).", "r²SCAN single point with independent-particle optics (10 atoms, 144 k-points, 129 bands, k·p interpolation between the k-points): 4.9 min on 4 vCPUs (Intel Xeon).", "Together these used 6.0 vCPU-hours."]}}